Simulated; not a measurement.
{"formula": "Zr2Cu", "space_group": "I4/mmm", "property": "dilute substitutional solute", "of": {"solute": "S"}, "method": {"name": "r²SCAN supercell, relaxed in a fixed cell and corrected for its strain", "program": "dft", "known_error": "In pure non-magnetic metals, plain r²SCAN missed 22 measured heats of solution by 0.13 eV on average and up to 0.5, 32 changes of volume by 0.6 Å³ and up to 3.8, with transition metals' the worst, and 18 bindings with a vacancy by 0.07 eV and up to 0.2, and all three heats at saturation were 0.3 to 0.7 eV too high; no compound was checked."}, "notes": ["One atom of S took the place of one of Cu or Zr in a supercell of 54 atoms that repeats every 9.7 Å, and the atoms were relaxed in the fixed cell. Each of two unlike sites was calculated."], "caution": "The crystal's structure or ground state is in some doubt; see the notes after the results.", "values": {"replaces": "Cu", "heat_of_solution_from_its_element_eV": -2.53, "chemical_potential_of_the_replaced_atom_for_that_heat_from_its_element_eV": -0.38, "heat_of_solution_at_saturation_eV": 1.26, "change_of_volume_Å3_per_solute_atom": 0.5}, "structure": {"cell": {"a": 3.218, "c": 11.191}, "sites": [["Zr", "4e", 0, 0, 0.3463], ["Cu", "2a", 0, 0, 0]], "relaxed_in": "r²SCAN", "starting_structure": "a measured one from the Crystallography Open Database"}, "ground_state": {"method": "r²SCAN", "program": "dft", "energy_above_hull_meV_per_atom": 0, "magnetic_order": "none"}, "notes_on_the_results": {"notes": ["Its heat of solution on Cu is −2.53 eV, counted from orthorhombic S₈ (space group Fddd), so dissolving it gives off heat. That is for the growth of the host that favours the solute most, with a chemical potential, counted from the element at 0 K, of −0.38 eV for Cu, in equilibrium with elemental Zr. The heat would be −0.93 eV on Zr, in the growth that favours each. So those differences needn't be site preferences. The S prefers the site of Cu to that of Zr by 1.66 eV where the host is grown poorest in Cu, and the site of Cu to that of Zr by 1.49 eV where it is poorest in Zr. At saturation the heat on Cu is 1.26 eV, with chemical potentials, counted from the elements at 0 K, of −3.68 eV for S and −0.27 eV for Cu, in equilibrium with solid Zr₆CuS₂ (structure by analogy). That heat depends on how stable solid Zr₆CuS₂ really is, for which only a predicted structure was used. The higher the heat at saturation, the less dissolves.", "With the S on Cu, relaxing moves the nearest atoms: 8 Zr by 0.02 Å inwards; 4 Cu by 0.22 Å outwards. The S stays on the site, and as nearest neighbours has 8 Zr at 2.83 Å and 4 Cu at 3.44 Å. By the cell's stress and the host's bulk modulus, each atom of S would swell the crystal by 0.5 Å³, or 3% of a mean atom's volume. This state has no moments, and no run started with one on the solute.", "On Zr the S would change the volume by −6.7 Å³, ends 0.81 Å off the site, and has 8 Zr at 2.71 to 3.09 Å.", "No site between the atoms was calculated. Each cell was relaxed again after the S had been pushed 0.3 Å off its place, so that no symmetry could hold it. That gained no more than 0.02 eV. A lower form may still have been missed. Zero-point motion and the entropy of vibrations are left out.", "The remaining notes are on the crystal's structure and ground state.", "Learned potentials relaxed some other structures of this formula and put them higher, and DFT didn't calculate them, so one may still be lower."]}, "run_times": {"this_property": ["Choice of a supercell: 4 s on 16 vCPUs (AMD EPYC).", "r²SCAN single point, 3 runs (3 atoms, 2,700 k-points): 9 to 13 s each on 4 vCPUs (AMD EPYC), summing to 32 s.", "r²SCAN single point, 4 runs (54 atoms): from 36 s (3×3×3 k-mesh, spin-polarised) to 97 s (150 k-points) on 16 vCPUs (AMD EPYC), summing to 4.5 min.", "r²SCAN relaxation in a fixed cell, 6 runs (54 atoms, 3×3×3 k-mesh): from 20 s (4 steps) to 2.4 min (7 steps) on 16 vCPUs (AMD EPYC), summing to 6.9 min.", "Together these used 3.1 vCPU-hours.", "Its runs, timed or not, include those on the perfect crystal, but not any shared ones behind its elements' energies and its competing phases."]}}